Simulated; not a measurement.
{"material": "amorphous SiO₂/largely crystalline HfO₂ with an oxide layer of 50% Dy and 50% Y", "family": "dipole layers between amorphous silica and largely crystalline hafnia", "design": {"dopant": "Dy", "codopant": "Y", "share": 50}, "added_cations_1e14_per_cm2": {"Dy": 3.63, "Y": 3.63}, "method": "Learned potentials made this structure. NEP89 quenched the two films, and PET-MAD relaxed them, and then, with every mass set to 25 u, melted the middle of the stack at 5000 K, held it at 3200 K for 4.5 ps, cooled it to 1400 K in 9 ps and then to 100 K, and relaxed it. r²SCAN in our DFT code at 500 eV (PAW, Γ point, dipole correction) then relaxed it for up to 12 steps, towards 0.12 eV/Å. Atoms tagged 0 stayed where the potentials put them, and those tagged 2 moved as one body. The undoped stacks' and crystalline oxides' values were calculated beforehand in our DFT code, with the same PAW files. A threshold shift is the vacuum step of a blank, which is the same stack with a layer of HfO₂, less this stack's. The learned potential is poor for open 4f shells, so it melted Y in place of Dy, and only the DFT relaxation tells the two apart. There Dy is trivalent, with its 4f electrons held in the core, so their levels are left out of the gap.", "check_against_measurements": "This method missed its check: for six elements, differences between mean shifts were 0.32 V off, where 0.25 was allowed and predicting no change gives 0.44. That supports a large change's direction, and not its size. The other quantities are unchecked. Measured with Dy alone, in other stacks: about −0.25 V from a 1 nm cap, of which an unknown share reached the interface (Van Elshocht et al., Journal of Vacuum Science and Technology B 27, 209, 2009). Measured with Y alone, in other stacks: −0.14 V for 0.1 nm of its oxide, and −0.22 V for 0.7 nm (Zheng et al., IEEE Transactions on Electron Devices, 2022).", "limits": "There is no silicon channel, gate metal or fixed charge, and the layer was put at the interface by hand. The potentials have no explicit long-range electrostatics. PET-MAD's energies favour large dipoles more than r²SCAN's do, so it probably exaggerates differences between layers. The slab's free faces can set its gap. The melt's height is fixed by an assumed volume for each oxide, which the added thickness mostly repeats.", "note": "This is one small glass. Its step scatters from glass to glass by 0.6 to 1.2 V, depending on the layer, so only the mean of many is a prediction. A state's shares are as our DFT code divides it among the atoms, and another division would give other shares.", "caution": "Some of these results are doubtful; see the notes after them.", "zero_of_the_shifts": "The blank only adds HfO₂ to HfO₂, which should shift nothing, yet its vacuum step lies 0.26 ± 0.05 V from that of the stack with no layer, for an unknown cause. So the zero of these shifts is unsure by about that much, and those from the blank were mostly more negative than the measured ones.", "threshold_shift_of_all_cells_V": {"mean": -0.301, "standard_error": 0.07, "cells": 128, "mean_from_the_stack_with_no_layer": -0.036}, "r2SCAN": {"vacuum_step_hafnia_less_silica_eV": -0.584, "slab_gap_eV": 4.343, "highest_filled_state_shares": {"Si": 0.0, "O": 0.95, "Hf": 0.03, "Dy": 0.01, "Y": 0.0}, "lowest_empty_state_shares": {"Si": 0.1, "O": 0.59, "Hf": 0.17, "Dy": 0.11, "Y": 0.02}, "threshold_shift_V": -0.943, "largest_force_left_eV_per_angstrom": 0.112, "dopants": {"Dy": {"effective_coordination_number": 4.88, "oxygen_bond_angstrom": 2.262, "share_of_its_oxygens_on_Si": 0.53, "share_of_its_oxygens_on_Hf": 0.47}, "Y": {"effective_coordination_number": 5.15, "oxygen_bond_angstrom": 2.28, "share_of_its_oxygens_on_Si": 0.63, "share_of_its_oxygens_on_Hf": 0.42}}, "Si_O_Si_bridges": 39, "oxygens_on_one_Si": 18, "O_O_bonds": 0}, "structure_from_the_learned_potentials": {"cell_angstrom": [10.5, 10.5, 29.0], "elements": "Si Si O O Si O Si O Si Si O O O O O O Si O O Si O O Si O O O O O Si O O O O Si O O Si Si O O Si O Si Si O O Si Si O O O O O O Si O O O O O O O Si O O Si O Si Si O O Si O O O Hf Hf O Hf Hf O Hf Hf O O O O O O Hf O O O O O O O O O Hf Hf O O O Hf Hf O O O Hf O O O O Hf O Hf O O Hf Hf O Hf Hf Hf Hf O O O O O Hf O Hf O O O O O Hf O O O Hf Dy O O O O O O Y Dy Y O Y O O Y Dy O Dy O O", "tags": "10101111000111100010000110110000000110011110001110101001110001100001000111221222111212212211122122212112111212222121112212112121112222112121112211111111111111111111", "positions_angstrom": [[1.616, 1.938, 12.322], [3.743, 7.962, 6.143], [8.757, 7.477, 15.821], [6.683, 7.696, 8.038], [9.198, 9.08, 15.849], [1.223, 7.857, 9.53], [5.812, 8.448, 13.239], [2.717, 5.655, 9.23], [7.82, 4.75, 7.196], [2.595, 2.684, 7.472], [5.491, 1.182, 6.309], [9.326, 4.894, 17.58], [2.279, 0.477, 12.627], [5.415, 8.84, 14.791], [4.529, 8.671, 12.305], [7.615, 5.301, 8.714], [2.109, 6.927, 8.452], [10.08, 1.79, 8.309], [6.15, 6.648, 10.493], [6.416, 6.373, 8.922], [4.412, 10.348, 8.271], [3.906, 3.559, 7.792], [4.159, 0.345, 6.735], [7.159, 9.16, 12.554], [6.244, 6.823, 13.092], [9.396, 4.462, 7.032], [4.066, 5.745, 11.986], [4.524, 0.709, 10.724], [6.806, 7.455, 6.426], [1.114, 6.364, 7.32], [6.284, 1.548, 8.806], [2.072, 2.208, 8.909], [2.573, 7.153, 5.291], [4.028, 4.717, 8.912], [5.128, 5.672, 8.26], [9.94, 6.444, 12.881], [10.328, 8.825, 9.399], [6.64, 1.864, 7.24], [7.368, 5.939, 6.17], [1.076, 7.28, 14.898], [10.179, 3.102, 14.437], [0.663, 1.851, 10.988], [7.806, 9.755, 11.125], [9.496, 8.738, 6.498], [3.752, 9.564, 5.843], [1.523, 3.654, 6.799], [3.174, 4.654, 12.824], [0.723, 1.427, 9.42], [4.608, 3.961, 10.213], [0.493, 5.216, 5.103], [8.218, 4.618, 19.868], [6.892, 3.44, 6.963], [0.26, 4.41, 15.106], [9.544, 8.254, 8.059], [1.056, 6.641, 5.728], [9.473, 9.761, 14.377], [9.143, 8.909, 10.521], [6.618, 9.758, 9.982], [3.296, 7.754, 7.707], [2.926, 1.389, 6.582], [8.011, 1.134, 6.843], [8.274, 0.718, 11.56], [0.925, 6.813, 13.327], [10.473, 7.84, 5.546], [5.292, 7.533, 5.81], [9.605, 1.288, 6.815], [10.063, 10.273, 6.433], [5.466, 0.314, 9.477], [0.107, 3.94, 6.095], [7.954, 8.522, 5.956], [10.096, 2.412, 5.706], [5.685, 5.847, 11.844], [4.253, 3.98, 13.827], [8.711, 9.795, 19.53], [1.896, 4.142, 22.08], [8.616, 0.641, 23.462], [6.382, 4.22, 19.739], [4.614, 7.646, 21.887], [3.369, 0.643, 23.471], [6.03, 2.392, 22.361], [5.699, 0.289, 17.991], [8.244, 3.084, 16.871], [4.318, 7.485, 16.422], [9.867, 4.145, 21.876], [1.202, 0.641, 18.211], [9.866, 0.644, 21.88], [4.665, 2.396, 23.838], [3.204, 7.388, 18.255], [4.615, 0.647, 21.884], [0.783, 5.893, 22.362], [1.28, 3.996, 18.08], [6.602, 2.268, 16.136], [1.851, 5.468, 13.139], [9.864, 7.644, 21.877], [1.895, 7.645, 22.082], [5.907, 6.304, 16.016], [9.913, 2.396, 23.836], [7.473, 9.394, 23.886], [7.473, 5.889, 23.891], [7.145, 9.362, 18.389], [6.03, 9.393, 22.364], [7.949, 9.845, 16.597], [7.807, 4.657, 15.509], [2.222, 2.393, 23.897], [9.86, 7.701, 19.701], [10.146, 0.738, 19.61], [5.659, 7.961, 17.966], [2.224, 9.394, 23.896], [0.647, 9.322, 20.084], [3.368, 7.643, 23.473], [7.145, 0.643, 22.07], [4.615, 4.15, 21.886], [1.895, 0.643, 22.083], [3.649, 2.274, 16.414], [0.782, 2.393, 22.365], [6.047, 2.29, 20.243], [7.721, 6.174, 16.963], [5.593, 6.021, 20.188], [9.914, 9.389, 23.836], [8.619, 7.639, 23.463], [10.093, 4.136, 19.519], [7.472, 2.39, 23.885], [1.84, 9.071, 18.073], [4.563, 7.806, 19.701], [0.781, 9.392, 22.365], [2.286, 2.32, 17.881], [7.145, 4.143, 22.071], [3.349, 5.749, 16.158], [5.936, 1.327, 13.659], [3.488, 2.155, 19.339], [7.142, 7.641, 22.078], [3.368, 4.143, 23.472], [9.914, 5.89, 23.833], [8.618, 4.14, 23.461], [0.276, 5.921, 20.221], [9.101, 2.194, 18.552], [4.665, 5.894, 23.848], [0.551, 2.436, 20.269], [2.222, 5.894, 23.892], [4.733, 0.698, 19.733], [0.171, 9.392, 16.527], [6.512, 4.359, 17.782], [4.667, 9.396, 23.842], [6.028, 5.891, 22.369], [5.212, 0.7, 15.751], [2.948, 9.214, 16.286], [8.984, 3.251, 13.333], [0.805, 2.162, 13.705], [0.575, 7.482, 18.135], [0.705, 10.257, 9.442], [6.532, 4.503, 12.163], [8.102, 1.057, 13.671], [5.065, 4.21, 15.87], [1.29, 9.472, 14.582], [9.447, 2.12, 15.546], [8.237, 5.343, 13.493], [1.534, 8.204, 12.631], [5.915, 9.345, 20.215], [1.051, 5.736, 16.627], [2.9, 9.384, 11.307], [2.708, 3.172, 12.101], [5.13, 2.605, 11.917], [3.402, 9.609, 19.452], [8.167, 7.439, 18.594]]}, "structure_after_r2SCAN": {"cell_angstrom": [10.5, 10.5, 29.0], "elements": "Si Si O O Si O Si O Si Si O O O O O O Si O O Si O O Si O O O O O Si O O O O Si O O Si Si O O Si O Si Si O O Si Si O O O O O O Si O O O O O O O Si O O Si O Si Si O O Si O O O Hf Hf O Hf Hf O Hf Hf O O O O O O Hf O O O O O O O O O Hf Hf O O O Hf Hf O O O Hf O O O O Hf O Hf O O Hf Hf O Hf Hf Hf Hf O O O O O Hf O Hf O O O O O Hf O O O Hf Dy O O O O O O Y Dy Y O Y O O Y Dy O Dy O O", "tags": "10101111000111100010000110110000000110011110001110101001110001100001000111221222111212212211122122212112111212222121112212112121112222112121112211111111111111111111", "positions_angstrom": [[1.564, 2.131, 12.192], [3.743, 7.962, 6.143], [8.718, 7.782, 15.431], [6.683, 7.696, 8.038], [9.132, 9.384, 15.458], [1.222, 7.877, 9.489], [5.727, 8.566, 13.028], [2.706, 5.642, 9.212], [7.82, 4.75, 7.196], [2.595, 2.684, 7.472], [5.491, 1.182, 6.309], [9.223, 5.242, 17.172], [2.32, 0.716, 12.473], [5.218, 9.018, 14.518], [4.521, 8.741, 11.99], [7.615, 5.301, 8.714], [2.109, 6.927, 8.452], [10.08, 1.79, 8.309], [6.22, 6.708, 10.471], [6.416, 6.373, 8.922], [4.412, 10.348, 8.271], [3.906, 3.559, 7.792], [4.159, 0.345, 6.735], [7.129, 9.235, 12.464], [6.155, 6.939, 13.023], [9.396, 4.462, 7.032], [4.038, 5.901, 11.77], [4.516, 0.802, 10.66], [6.806, 7.455, 6.426], [1.114, 6.364, 7.32], [6.284, 1.548, 8.806], [2.072, 2.208, 8.909], [2.573, 7.153, 5.291], [4.028, 4.717, 8.912], [5.128, 5.672, 8.26], [9.93, 6.736, 12.462], [10.338, 8.848, 9.394], [6.64, 1.864, 7.24], [7.368, 5.939, 6.17], [0.98, 7.626, 14.541], [10.104, 3.306, 14.184], [0.54, 1.926, 10.933], [7.784, 9.848, 11.064], [9.496, 8.738, 6.498], [3.752, 9.564, 5.843], [1.523, 3.654, 6.799], [3.069, 4.852, 12.563], [0.71, 1.444, 9.403], [4.612, 3.977, 10.184], [0.493, 5.216, 5.103], [8.096, 5.188, 19.425], [6.892, 3.44, 6.963], [0.038, 4.746, 14.68], [9.544, 8.254, 8.059], [1.056, 6.641, 5.728], [9.446, 10.043, 13.987], [9.146, 9.04, 10.482], [6.598, 9.752, 9.922], [3.296, 7.754, 7.707], [2.926, 1.389, 6.582], [8.011, 1.134, 6.843], [8.138, 0.854, 11.447], [0.883, 7.123, 12.98], [10.473, 7.84, 5.546], [5.292, 7.533, 5.81], [9.605, 1.288, 6.815], [10.063, 10.273, 6.433], [5.471, 0.328, 9.462], [0.107, 3.94, 6.095], [7.954, 8.522, 5.956], [10.096, 2.412, 5.706], [5.656, 5.941, 11.794], [4.105, 4.118, 13.573], [8.608, 10.194, 19.086], [1.763, 4.595, 21.636], [8.483, 1.094, 23.018], [6.276, 4.678, 19.366], [4.482, 8.1, 21.443], [3.236, 1.096, 23.028], [5.897, 2.846, 21.918], [5.643, 0.769, 17.595], [8.046, 3.421, 16.529], [4.189, 7.832, 16.043], [9.734, 4.598, 21.432], [1.057, 1.069, 17.799], [9.733, 1.097, 21.436], [4.532, 2.85, 23.394], [3.042, 7.792, 17.859], [4.482, 1.1, 21.44], [0.65, 6.346, 21.918], [1.157, 4.432, 17.694], [6.478, 2.582, 15.67], [1.814, 5.77, 12.87], [9.731, 8.097, 21.433], [1.762, 8.098, 21.638], [5.784, 6.622, 15.873], [9.78, 2.849, 23.392], [7.34, 9.847, 23.442], [7.34, 6.342, 23.447], [7.021, 9.785, 17.963], [5.897, 9.846, 21.92], [7.84, 10.164, 16.117], [7.649, 4.98, 15.146], [2.09, 2.846, 23.454], [9.726, 8.133, 19.265], [10.01, 1.173, 19.2], [5.462, 8.506, 17.552], [2.091, 9.847, 23.453], [0.529, 9.739, 19.641], [3.235, 8.096, 23.03], [7.012, 1.096, 21.626], [4.482, 4.604, 21.442], [1.762, 1.096, 21.64], [3.53, 2.652, 16.122], [0.65, 2.846, 21.922], [5.928, 2.741, 19.818], [7.672, 6.525, 16.596], [5.46, 6.478, 19.726], [9.782, 9.842, 23.392], [8.486, 8.093, 23.019], [9.965, 4.587, 19.116], [7.339, 2.844, 23.441], [1.698, 9.486, 17.676], [4.415, 8.263, 19.27], [0.649, 9.846, 21.921], [2.142, 2.743, 17.552], [7.012, 4.596, 21.628], [3.227, 6.09, 15.748], [5.797, 1.373, 13.447], [3.336, 2.582, 19.009], [7.009, 8.094, 21.634], [3.235, 4.596, 23.029], [9.781, 6.344, 23.389], [8.485, 4.594, 23.017], [0.166, 6.357, 19.797], [8.9, 2.6, 18.226], [4.532, 6.347, 23.404], [0.437, 2.876, 19.826], [2.089, 6.347, 23.449], [4.628, 1.15, 19.316], [0.069, 9.766, 16.162], [6.418, 4.607, 17.415], [4.534, 9.849, 23.399], [5.895, 6.344, 21.926], [4.962, 1.012, 15.462], [2.847, 9.67, 15.904], [8.966, 3.36, 13.022], [0.816, 2.346, 13.616], [0.436, 7.866, 17.72], [0.756, 10.277, 9.419], [6.481, 4.591, 12.118], [7.975, 1.262, 13.56], [4.989, 4.546, 15.557], [1.232, 9.834, 14.22], [9.363, 2.404, 15.327], [8.346, 5.495, 13.177], [1.51, 8.506, 12.303], [5.803, 9.798, 19.789], [0.932, 6.113, 16.23], [2.924, 9.624, 11.059], [2.528, 3.41, 11.851], [5.067, 2.702, 11.868], [3.288, 10.071, 19.007], [8.017, 7.867, 18.152]]}, "notes_on_the_results": {"known_limit": "Where our DFT code holds a lanthanide's 4f shell in the core, it uses pslibrary's PAW files with an added f projector. That projector was set by agreement with VASP, so a repeat in VASP isn't wholly independent. "}, "run_times": ["melt and quench of 2 cells with the learned potential PET-MAD, 64 runs (164 atoms): 2,441 to 5,552 s each on 4 vCPUs (AMD EPYC, Intel Xeon).", "r²SCAN relaxation in our DFT code, 128 runs (164 atoms): 108 to 2,228 s each on 16 vCPUs (AMD EPYC, Intel Xeon).", "HSE06 single point in our DFT code, 4 runs (164 atoms): 458 to 1,429 s each on 16 vCPUs (AMD EPYC, Intel Xeon)."]}